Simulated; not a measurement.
{"formula": "BaSr2WN4", "space_group": "Pmn2_1", "property": "electric field gradients and quadrupole couplings", "method": {"name": "r²SCAN", "program": "dft", "known_error": "In our tests on 74 crystals, 83 quadrupole couplings of various elements lay typically 10% from the measured ones, and within 25% four times in five, though small ones can be far off."}, "notes": ["The gradients are for atoms at rest. Vzz is the tensor's principal value of largest size. A coupling is the size of eQVzz/h, for the isotope's tabulated quadrupole moment Q (Stone, IAEA, INDC(NDS)-0833, 2021). A site's number counts its element's sites in the structure's order.", "Spin–orbit coupling is left out, which can move the gradients at and beside W. In our tests it moved some heavy elements' by next to nothing, and Bi's in Bi₂Se₃ by over half.", "We haven't compared a gradient at W with measurement, so the known error doesn't cover it.", "The remaining notes are on the crystal's structure and ground state.", "The gap in r²SCAN is typically 20 to 30% too narrow, by our tests."], "caution": "Some of these results are doubtful; see the notes after them.", "structure": {"cell": {"a": 8.154, "b": 6.756, "c": 5.914}, "sites": [["Ba", "2a", 0, 0.1471, 0], ["Sr", "4b", 0.244, 0.3247, 0.493], ["W", "2a", 0, 0.8125, 0.469], ["N", "2a", 0, 0.0871, 0.5277], ["N", "2a", 0, 0.794, 0.155], ["N", "4b", 0.1941, 0.6885, 0.5704]], "relaxed_in": "r²SCAN", "starting_structure": "a calculated one from the Alexandria database"}, "values": {"sites": {"Ba": {"Vzz_1e21_V_per_m2": -6.16, "asymmetry": 0.83, "isotope": "137Ba", "quadrupole_coupling_size_MHz": 35.1, "highest_NQR_line_MHz": 19.5}, "Sr": {"Vzz_1e21_V_per_m2": 3.9, "asymmetry": 0.18, "isotope": "87Sr", "quadrupole_coupling_size_MHz": 28.7, "highest_NQR_line_MHz": 4.77}, "W": {"Vzz_1e21_V_per_m2": 14.6, "asymmetry": 0.33}, "N1": {"Vzz_1e21_V_per_m2": 1.4, "asymmetry": 0.84, "Vzz_axis": "at 78° to its shortest bond (to W)", "isotope": "14N", "quadrupole_coupling_size_MHz": 0.691, "highest_NQR_line_MHz": 0.664}, "N2": {"Vzz_1e21_V_per_m2": 1.14, "asymmetry": 0.06, "Vzz_axis": "at 84° to its shortest bond (to W)", "isotope": "14N", "quadrupole_coupling_size_MHz": 0.563, "highest_NQR_line_MHz": 0.431}, "N3": {"Vzz_1e21_V_per_m2": -1.4, "asymmetry": 0.91, "Vzz_axis": "towards a neighbouring W", "isotope": "14N", "quadrupole_coupling_size_MHz": 0.691, "highest_NQR_line_MHz": 0.676}}}, "ground_state": {"method": "r²SCAN", "program": "dft", "energy_above_hull_meV_per_atom": 82, "magnetic_order": "none"}, "notes_on_the_results": {"notes": ["By Löwdin's projections, N1's p orbital along the axis of Vzz holds 1.38 electrons, and the two across it 1.42 each on average; N2's p orbital along the axis of Vzz holds 1.37 electrons, and the two across it 1.40 each on average; N3's p orbital along the axis of Vzz holds 1.40 electrons, and the two across it 1.41 each on average. These counts move charge from anions to cations, so they compare only between sites with like neighbours, and to about 0.03 electron. In our tests an imbalance of under 0.2 electron followed the gradient poorly.", "Where the asymmetry is near 1, Vzz's sign and axis say little.", "The remaining notes are on the crystal's structure and ground state.", "The crystal lies 82 meV per atom above another structure of this formula, one built by analogy with a form of BaCa₂WN₄, in space group Pbca."]}, "run_times": {"this_property": ["r²SCAN single point with electric field gradients (16 atoms, 120 k-points): 25 s on 4 vCPUs (AMD EPYC).", "r²SCAN single point (16 atoms, 120 k-points): 32 s on 4 vCPUs (AMD EPYC).", "Together these used 3.8 vCPU-minutes."]}}